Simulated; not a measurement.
{"formula": "CdCr2Se4", "space_group": "Fd-3m", "property": "a U for most anions' p and metals' d shells, and the gap", "method": {"name": "ACBN0, starting from the crystal as relaxed in r²SCAN", "program": "Octopus 16.4; Quantum ESPRESSO 7.5", "run_in": "PBEsol+U by ACBN0", "as_run": ["Octopus calculated a U, less its J, for each shell below, from its own orbitals and occupations by ACBN0, self-consistently in PBEsol, starting from the ground state's magnetic order, without spin–orbit coupling and with no atom moved."], "by_quantity": ["band gap: PBEsol with ACBN0's U's"], "in_general": "ACBN0 gives most anions' p shells and most metals' filled or filling d shells a U, from their Hartree–Fock energy, self-consistently in PBEsol without spin–orbit coupling. Its orbitals aren't orthogonalised, which can change gaps by 1 eV. A magnet starts from its ground state's order, and its orbitals' states aren't searched. On 67 crystals, four magnetic, our tests missed measured gaps by 0.5 eV on average, and by up to 2.4. Octopus calculates the U's and the bands, and Quantum ESPRESSO checks the gap with the same U's. Our own scripts read the gaps from them.", "caveats": ["These electrons may settle in several states, and Octopus can't search for the lowest, so the gap may be that of a higher one."]}, "notes": ["Octopus calculated a U, less its J, for each shell below, from its own orbitals and occupations by ACBN0, self-consistently in PBEsol, starting from the ground state's magnetic order, without spin–orbit coupling and with no atom moved.", "Hubbard U: Cd 4d 7.10, Cr 3d 3.08 and Se 4p 3.76 eV. No other shell gets one. A state counts towards a U by its share on that shell, so the U is smaller, often by half, where the shell's band mixes with another.", "The band edges were sought on the k-mesh, and at the ground state's own edges and nearest valleys.", "These electrons may settle in several states, and Octopus can't search for the lowest, so the gap may be that of a higher one."], "structure": {"origin_choice": 2, "cell": {"a": 10.81}, "sites": [["Cd", "8a", 0.125, 0.125, 0.125], ["Cr", "16d", 0.5, 0.5, 0.5], ["Se", "32e", 0.2646, 0.2646, 0.2646]], "relaxed_in": "r²SCAN", "starting_structure": "a measured one from the Crystallography Open Database"}, "values": {"band_gap_by_ACBN0_in_eV": 0.39, "mean_U_of_the_most_electronegative_anion's_p_shell_by_ACBN0_in_eV": 3.8}, "notes_on_the_results": {"notes": ["Band gap: those U's give 0.39 eV (Quantum ESPRESSO, which checks it, gives 0.39 eV). In plain PBEsol, on the same structure, the gap is 0.36 eV.", "Moments in those shells, with the ground state's in atomic spheres after them: Cr 3d 3.30 (2.96) μB."]}, "run_times": {"this_calculation": ["Octopus, PBEsol ACBN0 self-consistent DFT+U ground state with a second run without U (14 atoms, 2×2×2 k-mesh, 46×46×46 real-space grid, spin-polarised): 49 min on 32 vCPUs (Intel Xeon)."]}}